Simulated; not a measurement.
{"formula": "Tm3Al2", "space_group": "P4_2/mnm", "property": "barrier to an atom's migration", "of": {"atom": "Tm", "mechanism": "interstitial", "path": "the easiest"}, "method": {"name": "r²SCAN in a supercell, on paths from nudged elastic bands in the learned potential PET-OMat", "program": "Our DFT code, with UPET 0.3.1 and ASE 3.30 for the paths", "known_error": ""}, "notes": ["The barrier is the least energy, above the lowest form of one isolated interstitial, at which the hops that were found join into an endless path. The energy to make the interstitial, its binding to other defects, and zero-point motion are left out.", "The supercell has 80 atoms and repeats every 13.7 Å, with the crystal's lattice held. The interstitial is neutral, since the crystal is a metal.", "The potential's own figures, the hops' lengths and the size corrections come from structures that the learned potential PET-OMat relaxed and DFT didn't. The potential was trained on PBE.", "Each energy has its own size correction, for the strain between the defect and its periodic copies, which the potential finds in a cell of 320 atoms.", "PET-OMat takes no spins as input, and learned mostly from parallel ones.", "The search follows a limited number of forms and hops, and can miss a lower path.", "Fixed settings of the search for hops, unless a run says otherwise: BFGS relaxes the defect's forms to 0.015 eV/Å or for 150 steps, whichever comes first. Each hop is first relaxed halfway along, in up to 5 of the roomiest ways past the atoms in between. Only hops that may bear on a barrier, and a few more, get a band, by one of those ways. Another way gets one only if its middle lies below that band's top, so a lower way can be missed. A band starts with 5 to 9 images between its ends, and has springs of 1 eV/Å² and the improved tangent. FIRE moves it to 0.3 eV/Å or for 25 steps, and then, with its top image climbing and looser limits for the others, to 0.04 eV/Å or for 80 steps. A band that passes a resting place is split there. A top image that hasn't settled is then moved on its own, by BFGS. A hop is given up if its ends relax to other places, if over 0.12 eV/Å is left on its top image, or if an atom jumps over 2.2 Å between images. In a larger cell BFGS relaxes each form and saddle to 0.01 eV/Å or for 110 steps, with a saddle kept from moving along its unstable mode, or along its band if none is found. It counts as lost there if its fastest atom's distance to one of its 4 nearest neighbours changes by over 0.3 Å. Any band still running 120 minutes into the search is stopped, and so is any relaxation at 180 minutes.", "Fixed settings of the denser bands in PET-OMat: up to 12 hops that still have no saddle, and may decide the easiest path or the barrier that was asked for, get such bands from two starts, and keep the lower. Those have 7 to 35 images between their ends, whatever number the run has set, and springs of 5 eV/Å². FIRE moves them whole for up to 250 steps, and only then do their top images climb, by BFGS. They are given up 220 minutes into the search, and in this potential the search's other two limits on time are 180 minutes longer than usual.", "Fixed settings of DFT's correction of a hop: it takes up to 10 quasi-Newton steps, which start from the potential's force constants and move no atom over 0.2 Å. They end once the next is predicted to change the energy by under 0.02 eV, or 0.06 after the last that is allowed, and that change is added. A saddle whose first forces reach 0.15 eV/Å (rms) is also tested by a step off it, if any step is left.", "The remaining notes are on the crystal's structure and ground state.", "Tm is calculated as trivalent, with its 4f electrons held in the core, so their moment and levels are left out. Its PAW file is pslibrary's, regenerated with an added f projector that was set by agreement with VASP."], "caution": "Some of these results are doubtful; see the notes after them.", "values": {"barrier_eV": 0.27, "path_crosses_the_crystal": "in all three directions", "hops_calculated_in_DFT": [{"between": "form A and form A", "atoms_move_by_Å": [2.11, 2.11], "saddle_above_the_lowest_form_eV": 0.27}], "energy_above_the_lowest_form_eV": {"form A": 0.0, "form B": 0.29}, "neighbours_of_the_atom_that_moves_farthest": {"at_the_limiting_saddle": "4 Tm at 2.86 to 3.19 Å and 4 Al at 3.09 to 3.53 Å", "nearest_other_atom_there": "Tm at 3.42 Å"}, "size_correction_in_the_barrier_eV": 0.0, "by_the_learned_potential_alone": {"barrier_eV": 0.22, "energies_along_the_limiting_hop_without_size_correction_eV": [0.0, 0.07, 0.16, 0.21, 0.17, 0.08, 0.01], "limiting_hop_bows_by_Å": 0.3}}, "structure": {"cell": {"a": 8.08, "c": 7.498}, "sites": [["Tm", "4d", 0, 0.5, 0.25], ["Tm", "4f", 0.1518, 0.1518, 0], ["Tm", "4g", 0.2985, 0.7015, 0], ["Al", "8j", 0.3809, 0.3809, 0.1984]], "relaxed_in": "r²SCAN", "starting_structure": "a calculated one from the Materials Project"}, "ground_state": {"method": "r²SCAN", "program": "our DFT code", "energy_above_hull_meV_per_atom": 11, "magnetic_order_without_4f_moments": "antiferromagnetic"}, "notes_on_the_results": {"notes": ["As the potential relaxes it, without DFT, the interstitial can rest in several forms. Form A is at (0.01, 0.38, 0.00), with 4 Tm at 2.85 to 2.99 Å and 4 Al at 3.12 to 3.20 Å. Form B, which is 0.12 eV higher, is at (0.38, 0.38, 0.21), with 3 Al at 2.91 to 3.12 Å and 8 Tm at 3.12 to 3.46 Å (1 atom of Al has moved 2.9 Å).", "The path that was followed crosses the crystal along c. With other hops, which only the potential followed here and puts no higher than the limiting one, a path crosses the crystal in all three directions.", "The supercell's net moment is 0.6 μB with the interstitial at rest, and 0.7 at the saddle. Each was started from one pattern of spins, and other states of the spins or orbitals, which weren't searched, could shift the barrier.", "On the potential's interstitial and saddle, r²SCAN found forces of 0.09 eV/Å (rms). Relaxing them in r²SCAN moved atoms by up to 0.12 Å. That took 1 step for the interstitial and 3 steps for the saddle.", "Of 30 candidate hops, the potential has a finished band for 7. With no correction for the cell's size, it has the limiting hop's top at 0.21 eV. The lowest hops that this calculation left to the potential are one from form A to form A, in which 2 atoms move together, by 2.17 and 2.17 Å, with its top at 0.25 eV; one from form A to form A, of 1.94 Å in the ab plane, at 0.32 eV. Those with no finished band include one from form A to form B, in which 2 atoms move, by 3.02 and 2.17 Å, whose roughly relaxed middle lies at 0.21 eV.", "Joining hops into one network in all three directions takes 0.27 eV, by a calculation that rests partly on structures which only the potential relaxed.", "In the supercell the potential has 0.21 eV for the saddle that limits its own easiest path, and on the same structures, with no atom moved, a second potential, MACE-MPA-0, has 0.17 eV.", "The remaining notes are on the crystal's structure and ground state.", "Only some starts reach its moments, and DFT often gives such a metal moments that the real one lacks, so this one's may not be real. In the real crystal, ordered 4f spins can induce such weak moments, and set their order."]}, "run_times": {"this_property": ["The learned potential PET-OMat, relaxations and nudged elastic bands for an interstitial's hops, then single points of the smaller cell in MACE-MPA-0 (81 atoms, at least 7 paths, minima and saddles relaxed again with 321 atoms): 2.2 h on 16 vCPUs (AMD EPYC).", "The learned potential PET-OMat, finite-difference Hessian to precondition DFT's steps, 3 runs (81 atoms): 40 to 44 s each on 4 vCPUs (AMD EPYC), summing to 2.1 min.", "Our DFT code, r²SCAN single point, 10 runs (81 atoms, 3×3×3 k-mesh, spin-polarised): 7.6 to 26 min each on 16 vCPUs, summing to 3.3 h.", "Together these used 89 vCPU-hours."]}}